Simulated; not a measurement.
{"formula": "Ca2ZnSbP", "space_group": "P2_1/m", "property": "refractive index and optical absorption", "method": {"name": "r²SCAN+rVV10 by independent particles, moved to HSE06's gap, without excitons, local fields, phonons or spin–orbit coupling", "program": "dft", "known_error": "In our tests on 54 crystals with direct gaps over 1.2 eV, it missed the refractive index measured below the gap by 3% on average, while Abbe numbers were about a quarter too high, and absorption near the edge was often only half the measured."}, "notes": ["If p, d or f levels of Sb form a band edge, spin–orbit coupling mixes them, which can brighten a weak or forbidden transition, though not one that parity forbids, and can shrink the spread between polarisations.", "The remaining notes are on the crystal's structure and ground state.", "Without spin–orbit coupling, a narrow gap in r²SCAN+rVV10 of a compound of Sb, Te, Hg or Tl can be too wide as well as too narrow."], "caution": "Some of these results are doubtful; see the notes after them.", "values": {"refractive_index_at_long_wavelengths": 3.05, "electronic_permittivity": 9.3, "refractive_index_at_589_nm": 4.06, "refractive_index_at_589_nm_by_polarisation": {"at 13° from c": 3.54, "at 29° from a": 4.27, "along b": 4.33}, "birefringence_at_long_wavelengths": 0.395, "birefringence_at_589_nm": 0.791, "abbe_number": null, "onset_of_direct_absorption_at_1_per_μm_eV": 1.98, "onset_above_band_gap_eV": 1.05, "onset_of_direct_absorption_at_10_per_μm_eV": 2.22, "direct_absorption_at_589_nm_per_μm": 4.2, "efficiency_of_an_ideal_solar_cell_0.5_μm_thick_by_direct_absorption_percent": 10.7}, "structure": {"cell": {"a": 7.346, "b": 4.26, "c": 8.745, "beta": 106.33}, "sites": [["Ca", "2e", 0.1788, 0.25, 0.3925], ["Ca", "2e", 0.2184, 0.25, 0.9718], ["Zn", "2e", 0.5114, 0.25, 0.734], ["Sb", "2e", 0.7028, 0.25, 0.3032], ["P", "2e", 0.8297, 0.25, 0.8224]], "relaxed_in": "r²SCAN+rVV10", "starting_structure": "a calculated one from the Alexandria database"}, "ground_state": {"method": "r²SCAN+rVV10", "program": "dft", "energy_above_hull_meV_per_atom": 44, "magnetic_order": "none"}, "notes_on_the_results": {"notes": ["Every transition is moved up by 0.36 eV, which makes the least direct gap 1.35 eV, as in HSE06. The band gap in HSE06 is 0.94 eV, and without phonons nothing is absorbed between the two.", "The transition across r²SCAN+rVV10's least direct gap, at Γ, is forbidden or nearly so: its Kane energy 2|p|²/m is under 0.01 eV. The first transition at that point whose mean Kane energy is 1 eV or more lies 0.56 eV higher.", "Direct absorption that is under 1 per μm, but can still matter in a thick piece, begins at the least direct gap of 1.35 eV.", "Some polarisation reaches 1 per μm at 1.73 eV, and at 2.17 eV all of them do, a spread of 0.45 eV. The first polarisation lies along b and the last at 24° from c, 90° apart.", "Up to 8 eV, the mean ε₂, smoothed, has a peak of 14 at 3.3 eV.", "Light of 589 nm lies above the direct gap, so the index there is the real part of a complex one, which we haven't tested and which can change fast with the wavelength. The mean index rises by 0.5733 from 656 to 486 nm, for an Abbe number of 5.4, which doesn't count, since the crystal absorbs at or near those wavelengths.", "Sunlight (AM1.5G) offers 51.6 mA/cm² above the band gap of 0.94 eV, of which a film 500 nm thick on a mirror, with no reflection at its front, absorbs 18.8 by direct transitions. With only the radiative loss of a perfect absorber with that gap, a film's efficiency would be 10.7%. With so indirect a gap a real film also absorbs with a phonon's help, as silicon does, and could be far more efficient.", "The onsets share the error of HSE06's gap. In our tests on 27 semiconductors to which it gave under 1 eV, HSE06 missed the measured gap by 0.2 eV on average."]}, "run_times": {"this_property": ["HSE06 single point with band energies (10 atoms, 72 k-points, bands at 5 k-points): 28 s on 16 vCPUs (AMD EPYC).", "r²SCAN+rVV10 single point with independent-particle optics, 2 runs (10 atoms, 140 k-points): 33 s (1 k-point for the optics, 36 empty bands) and 8.7 min (68 empty bands) on 4 vCPUs (AMD EPYC).", "Together these used 45 vCPU-minutes."]}}